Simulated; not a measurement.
{"formula": "CePO4", "space_group": "P2_1/c", "property": "relaxed structure and ground state", "method": {"name": "revPBE+D3", "program": "dft", "in_general": "The crystal is relaxed with density functional theory in a plane-wave PAW code, using revPBE+D3, with spin. That is revPBE, a GGA functional, with the D3(BJ) correction for dispersion forces. DFT starts from a learned potential's guess (PET-MAD or PET-OMat) where that lies near the starting structure, and from the starting structure too where the guess goes far. A few collinear magnetic orders are tried wherever a moment survives, and the relaxation keeps the starting symmetry unless such an order lowers it. All this is at 0 K, for perfectly ordered crystals, without zero-point energy, spin–orbit coupling or a Hubbard U."}, "notes": ["Ce's 4f electrons are in the valence. Functionals often place such levels poorly, and we haven't tested revPBE+D3 on them."], "caution": "Some of these results are doubtful; see the notes after them.", "structure": {"cell": {"a": 6.484, "b": 7.042, "c": 8.232, "beta": 126.33}, "sites": [["Ce", "4e", 0.1828, 0.1587, 0.2836], ["P", "4e", 0.3093, 0.6629, 0.1958], ["O", "4e", 0.1181, 0.6667, 0.6176], ["O", "4e", 0.1928, 0.5058, 0.251], ["O", "4e", 0.3341, 0.6052, 0.0258], ["O", "4e", 0.413, 0.2124, 0.1256]], "relaxed_in": "revPBE+D3", "starting_structure": "a measured one from the Crystallography Open Database", "before_relaxation": {"space_group": "P2_1/c", "cell": {"a": 6.465, "b": 7.016, "c": 8.215, "beta": 126.52}, "sites": [["Ce", "4e", 0.1817, 0.1591, 0.2818], ["P", "4e", 0.3077, 0.6635, 0.1953], ["O", "4e", 0.1171, 0.668, 0.6189], ["O", "4e", 0.195, 0.5055, 0.2492], ["O", "4e", 0.3297, 0.6054, 0.0255], ["O", "4e", 0.416, 0.2164, 0.1268]]}}, "values": {"volume_Å3_per_atom": 12.62, "density_g_per_cm3": 5.16, "formation_energy_eV_per_atom": -2.866, "band_gap_eV": 0.25, "least_direct_gap_eV": 0.25, "magnetic_order": "ferromagnetic", "net_spin_moment_μB_per_formula_unit": 1.0, "largest_atomic_spin_moment_μB": 0.94}, "measured": ["Measured at an unlisted temperature: a = 6.465 Å, b = 7.016 Å, c = 8.215 Å and β = 126.52° (Ni et al., American Mineralogist 80, 21, 1995; COD 9001648). The relaxed volume is 1.1% larger. In the measured cell, the relaxed fractional coordinates put every atom within 0.04 Å of its measured place."], "notes_on_the_results": {"notes": ["Relaxed CePO₄: space group P2_1/c, 24 atoms in the primitive cell, 12.62 Å³ per atom, 5.16 g/cm³", "Neighbours: Ce has 9 O at 2.45 to 2.80 Å [1 more O at 3.22 Å]. P has 4 O (3 at 1.55 and 1 at 1.56 Å). O1 has 1 P at 1.56 Å and 3 Ce (1 at 2.57, 1 at 2.66 and 1 at 2.80 Å). O2 has 1 P at 1.55 Å and 2 Ce at 2.46 and 2.52 Å. O3 has 1 P at 1.55 Å and 2 Ce at 2.46 and 2.57 Å. O4 has 1 P at 1.55 Å and 2 Ce at 2.45 and 2.52 Å.", "Formation energy: −2.866 eV per atom, from fcc Ce (space group Fm-3m), black P (space group Cmce; measured enthalpies usually start from red P or else from white P, which lies higher) and O₂ molecules.", "Magnetism: undecided, since the lowest states are too close to rank with confidence. One has opposed spins and no net moment, and the results here are for another, which is ferromagnetic, with a net moment of 1.00 μB per formula unit (μ₀M = 0.154 T). The moments within atomic spheres, whose radii are about 0.4 of each atom's shortest bond and so grow with it, are Ce 0.94 μB.", "This is the lowest state found from 15 collinear starts. On the structure relaxed from parallel spins, rougher runs with fewer k-points give the states these energies in meV per Ce, by the share of Ce–Ce pairs that are opposed: parallel, 0; none at 4.09 Å, half at 4.15 Å, half at 4.31 Å and half at 5.39 Å, +0.1; none at 4.09 Å, all at 4.15 Å, none at 4.31 Å and all at 5.39 Å, +0.1; none at 4.09 Å, none at 4.15 Å, all at 4.31 Å and none at 5.39 Å, +0.3; all at 4.09 Å, none at 4.15 Å, none at 4.31 Å and all at 5.39 Å, +1.3. With the full k-points, and relaxed only where that promised a gain, the best other state lies 0.3 meV per Ce higher. In the rougher runs, an opposed order at +1.7 meV per Ce has a gap in revPBE+D3 that is 0.10 eV wider than parallel spins'. The list leaves out further states, from +0.7 up.", "Band gap (revPBE+D3): 0.25 eV, direct, at the zone-boundary point k = (0.5, 0, 0). Both edges belong to the majority spin. Here k is in the reciprocal axes of the conventional cell."]}, "run_times": {"this_calculation": ["The learned potential PET-MAD, first guess at the structure, which DFT may not use (24 atoms): 14 s on 4 vCPUs (AMD EPYC).", "revPBE+D3 single point, 8 runs (24 atoms): from 17 s (36 k-points, light settings) to 2.2 min (36 k-points, spin-polarised, light settings) on 4 vCPUs, summing to 10 min.", "revPBE+D3 single point, 16 runs (spin-polarised): from 23 s (24 atoms, 36 k-points, light settings) to 6.0 min (48 atoms, 72 k-points) on 16 vCPUs, summing to 23 min.", "revPBE+D3 relaxation (24 atoms, 60 k-points, spin-polarised, 7 steps): 82 s on 16 vCPUs (AMD EPYC).", "revPBE+D3 single point with band energies, 2 runs (24 atoms, 144 k-points, spin-polarised): 48 s (bands at 26 k-points) and 95 s (bands at 161 k-points) on 16 vCPUs (AMD EPYC).", "s-dftd3, D3 dispersion energies at several volumes (24 atoms): 1 s on 4 vCPUs (Intel Xeon).", "Together these used 7.8 vCPU-hours."]}}